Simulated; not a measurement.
{"formula": "SrCu2O3", "space_group": "Cmmm", "property": "magnetic ground state among collinear orders", "method": {"name": "r²SCAN", "program": "dft", "known_error": "On insulators without a U in our tests, it told rightly whether a magnet has a net moment or is an antiferromagnet in 124 of 135, missed measured ordered moments by 0.4 μB on average, and gave an order to 9 of 22 that really have none."}, "notes": ["The moments are spins alone, and a site's is that within a sphere whose radius is about 0.4 of its atom's shortest bond.", "A label such as O2 counts that element's sites, in the structure's order.", "The measured crystal that matches it was made under high pressure, and may be only metastable at normal pressure."], "caution": "Some of these results are doubtful; see the notes after them.", "structure": {"cell": {"a": 3.919, "b": 11.526, "c": 3.505}, "sites": [["Sr", "2a", 0, 0, 0], ["Cu", "4j", 0, 0.3347, 0.5], ["O", "2c", 0.5, 0, 0.5], ["O", "4j", 0, 0.1703, 0.5]], "relaxed_in": "r²SCAN", "starting_structure": "a calculated one from the Materials Project"}, "values": {"magnetic_order": "antiferromagnetic", "kind_of_order_is_decided_in_this_method": true, "net_moment_μB_per_formula_unit": 0.0, "site_moments_μB": {"Cu": [0.51, -0.51], "O2": [0.07, -0.07]}, "list_of_orders": [{"order": "the ground state's order (spins opposed in half of the Cu–Cu pairs at 2.76 Å, all at 3.51 Å, all at 3.81 Å and all at 3.93 Å)", "energy_meV_per_magnetic_atom": -104}, {"order": "spins opposed in half of the Cu–Cu pairs at 2.76 Å, none at 3.51 Å, all at 3.81 Å and all at 3.93 Å", "energy_meV_per_magnetic_atom": -103}, {"order": "spins opposed in half of the Cu–Cu pairs at 2.76 Å, all at 3.51 Å, none at 3.81 Å and all at 3.93 Å", "energy_meV_per_magnetic_atom": -61}, {"order": "spins opposed in half of the Cu–Cu pairs at 2.76 Å, none at 3.51 Å, none at 3.81 Å and all at 3.93 Å", "energy_meV_per_magnetic_atom": -60}, {"order": "parallel spins (0.3 μB on Cu)", "energy_meV_per_magnetic_atom": 0}]}, "ground_state": {"method": "r²SCAN", "program": "dft", "energy_above_hull_meV_per_atom": 8}, "notes_on_the_results": {"notes": ["By their coarse meshes of k-points, the list's energies can be several meV off.", "The crystal's relaxation began in space group Pmmn with 12 atoms in the primitive cell, and ended within 0.03 Å of the higher symmetry of space group Cmmm.", "Spins are opposed in half of the Cu–Cu pairs at 2.77 Å and in all at 3.50 Å. The pairs that O bridges at over 140° are Cu–O–Cu at 3.81 Å (180°) and 3.92 Å (177°), all opposed.", "This is the lowest state found from 14 collinear starts. The list's distances and energies, per Cu, are from rougher runs with fewer k-points, on the structure relaxed from parallel spins. With the two compared states relaxed and with the full k-points, this state lies 105 meV per Cu below parallel spins. The list leaves out further states, from −0.5 up. In the list, the state at 0 is a metal.", "Without a U, the gap in r²SCAN of a compound with moments on an open d shell can be several times too narrow."]}}